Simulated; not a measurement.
{"material": "CoAl(110) on Ti-ended Ti₃SiC₂(0001) (312 MAX structure)", "family": "metal films on conducting carbides and nitrides", "design": {"metal": "CoAl(110)", "substrate": "Ti3SiC2(0001):Ti"}, "interface": "CoAl(110) on Ti-ended Ti₃SiC₂(0001) (312 MAX structure)", "metal_structure": "caesium chloride", "model": "A clean film on a clean face, at 0 K. It is strained to a common cell with at least six of its atoms to a layer, and never to a smaller one or a multiple of that, even where the two lattices match, so it usually meets the face at many different sites. The work of adhesion is the work to part them, or twice the metal's surface energy if that is less. The contact angle follows from it by the Young–Dupré equation.", "method": "r²SCAN+rVV10 with PAW at 450 eV, in the DFT code. The learned potential PET-MAD searched for the face's reconstruction and the film's placing, and DFT relaxed the lowest that it found, with the ceramic's lower half held and the film's outer layers rigid. There is no dipole correction. Each material's crystal and surface energy, and an insulator's band edges, were calculated once beforehand, and aren't among this design's timed runs.", "check_against_measurements": {"summary": "The work of adhesion was compared with published wetting, mostly read at second hand (Samsonov 1980, Xiao 1996, Nicholas 1998, Frage 2002, and others). Nearly all is of liquid drops, whose works were divided by 0.78, the median ratio of the liquids' measured tensions to the calculated surface energies. Only six pairs on these crystals were scored, too few for a verdict. Changes between Ag, Cu, Co and Ni on TiN were 0.89 J/m² off, against 1.68 for predicting none. The one change of substrate was 2.7 J/m² off, against a single doubtful angle for Co on ZrN, so the least change is supported only for a change of metal. On TiN and TiC, Ag, Cu, Co and Sn came out 0.5 to 1.2 J/m² too high. Pairs that reacted in the laboratory or were disputed were left out, though some are allowed here, such as Co on TiC. The angle was not scored, and the height is unchecked. Those six are all on the rock salt structure. Two that were found later, Cu on Mo₂C and Ag on Ti₂SnC, were missed by 0.1 and 0.2 J/m². The second was calculated to wet fully, so its value is just twice silver's surface energy. The other structures are unchecked, as are films of Sb, Bi and compounds.", "properties": {"work of adhesion": {"bar": "missed, with an error in a change of 1.30 J/m² where at most 0.45 was allowed, on 4 independent changes where 8 were needed", "least_change_taken_as_resolved": "1.5 J/m²"}}}, "warnings": ["This face's ending names its highest atoms, or an ionic crystal's highest cation, which needn't make up its whole outer plane.", "The film is perfectly ordered, and none of its elements is let gather at a face. Its contact angle is only formal."], "caution": "Some of these results are doubtful; see the notes after them.", "work_of_adhesion_J_per_m2": 4.64, "work_to_part_J_per_m2": 4.64, "work_to_part_before_sides_relax_J_per_m2": 5.01, "work_to_part_by_PET_MAD_J_per_m2": 4.32, "given_back_as_sides_relax_J_per_m2": {"film": 0.33, "ceramic": 0.04}, "contact_angle_degrees": 43, "metal_surface_energy_J_per_m2": 2.67, "ceramic_surface_energy_mean_of_both_faces_J_per_m2": 3.21, "first_layer_above_highest_ceramic_atom_angstrom": 2.32, "first_layer_to_nearest_ceramic_atom": {"Al–Ti": {"least_angstrom": 2.67, "mean_angstrom": 2.75, "film_atoms": 4, "film_atoms_near_the_least": 4, "near_means_within_angstrom": 0.35}, "Al–C": {"least_angstrom": 3.41, "mean_angstrom": 3.57, "film_atoms": 4, "film_atoms_near_the_least": 3, "near_means_within_angstrom": 0.35}, "Al–Si": {"least_angstrom": 9.25, "mean_angstrom": 9.25, "film_atoms": 4, "film_atoms_near_the_least": 4, "near_means_within_angstrom": 0.35}, "Co–Ti": {"least_angstrom": 2.37, "mean_angstrom": 2.46, "film_atoms": 4, "film_atoms_near_the_least": 4, "near_means_within_angstrom": 0.35}, "Co–C": {"least_angstrom": 3.57, "mean_angstrom": 3.65, "film_atoms": 4, "film_atoms_near_the_least": 4, "near_means_within_angstrom": 0.35}, "Co–Si": {"least_angstrom": 9.06, "mean_angstrom": 9.14, "film_atoms": 4, "film_atoms_near_the_least": 4, "near_means_within_angstrom": 0.35}}, "in_the_top_angstrom_of_a_cell_of_the_bare_face": "1 Ti", "area_angstrom2": 40.6, "film_principal_strains": [-0.0397, -0.0591], "angle_as_laid_between_film_shortest_in_plane_bond_and_face_shortest_repeat_degrees": 25.3, "k_mesh": [5, 3, 1], "crystals": ["Ti₃SiC₂ is indexed in P63/mmc, with a = 3.062 Å, c = 17.650 Å, as DFT relaxed it. It started from the Crystallography Open Database's entry 9009647, which PET-MAD relaxed first.", "CoAl is indexed in Pm-3m, with a = 2.818 Å, as DFT relaxed it. It started from the Materials Project's entry mp-284, which PET-MAD relaxed first."], "structure_relaxed_by_PET_MAD": {"cell_angstrom": [[4.592, -2.651, 0.0], [6.123, 5.303, 0.0], [0.0, 0.0, 35.217]], "elements": ["Ti", "Ti", "Ti", "Ti", "Ti", "C", "C", "C", "C", "C", "Ti", "Ti", "Ti", "Ti", "Ti", "C", "C", "C", "C", "C", "Ti", "Ti", "Ti", "Ti", "Ti", "Si", "Si", "Si", "Si", "Si", "Ti", "Ti", "Ti", "Ti", "Ti", "C", "C", "C", "C", "C", "Ti", "Ti", "Ti", "Ti", "Ti", "C", "C", "C", "C", "C", "Ti", "Ti", "Ti", "Ti", "Ti", "Si", "Si", "Si", "Si", "Si", "Al", "Al", "Al", "Al", "Co", "Co", "Co", "Co", "Al", "Al", "Al", "Al", "Co", "Co", "Co", "Co", "Al", "Al", "Al", "Al", "Co", "Co", "Co", "Co", "Al", "Al", "Al", "Al", "Co", "Co", "Co", "Co"], "positions_angstrom": [[1.543, 0.911, 21.288], [4.543, 0.858, 21.269], [7.639, 0.947, 21.266], [6.122, 3.526, 21.304], [9.139, 3.549, 21.25], [3.05, 1.783, 20.202], [6.104, 1.776, 20.207], [9.182, 1.772, 20.192], [7.637, 4.429, 20.204], [4.582, -0.884, 20.193], [4.582, 2.657, 18.888], [7.642, 2.661, 18.884], [6.114, 5.308, 18.889], [3.049, 0.006, 18.881], [6.114, 0.009, 18.884], [1.521, 0.89, 17.598], [4.583, 0.889, 17.598], [7.644, 0.889, 17.598], [6.113, 3.54, 17.598], [9.174, 3.54, 17.597], [3.053, 1.773, 16.486], [6.115, 1.774, 16.486], [9.175, 1.774, 16.486], [7.644, 4.425, 16.486], [4.583, -0.878, 16.485], [4.587, 2.655, 14.455], [7.649, 2.654, 14.455], [-0.007, 0.003, 14.455], [3.056, 0.001, 14.455], [6.119, 0.003, 14.455], [3.062, 1.768, 12.421], [6.123, 1.768, 12.421], [9.185, 1.768, 12.421], [1.531, -0.884, 12.421], [4.592, -0.884, 12.421], [1.531, 0.884, 11.312], [4.592, 0.884, 11.312], [7.654, 0.884, 11.312], [6.123, 3.535, 11.312], [9.184, 3.535, 11.312], [4.592, 2.651, 10.032], [7.654, 2.651, 10.032], [0.0, -0.0, 10.032], [3.062, -0.0, 10.032], [6.123, -0.0, 10.032], [3.062, 1.767, 8.748], [6.123, 1.767, 8.748], [9.185, 1.767, 8.748], [7.654, 4.419, 8.748], [4.592, -0.884, 8.748], [1.53, 0.884, 7.644], [4.592, 0.884, 7.644], [7.654, 0.884, 7.644], [6.123, 3.535, 7.644], [9.184, 3.535, 7.644], [4.591, 2.65, 5.5], [7.652, 2.65, 5.5], [6.121, 5.301, 5.5], [3.06, -0.002, 5.5], [6.122, -0.002, 5.5], [10.488, -1.43, 23.649], [8.183, -0.153, 23.672], [10.119, 3.181, 23.691], [12.372, 1.862, 23.61], [6.062, -1.08, 23.623], [8.348, -2.458, 23.563], [10.241, 0.879, 23.665], [7.984, 2.208, 23.522], [4.907, -0.446, 25.666], [7.21, -1.779, 25.657], [9.11, 1.545, 25.673], [11.426, 0.21, 25.656], [7.018, 0.547, 25.726], [9.314, -0.785, 25.724], [11.233, 2.531, 25.717], [13.52, 1.21, 25.724], [10.463, -1.444, 27.724], [8.167, -0.118, 27.724], [10.08, 3.196, 27.724], [12.376, 1.87, 27.724], [6.062, -1.113, 27.724], [8.358, -2.438, 27.724], [10.272, 0.876, 27.724], [7.976, 2.201, 27.724], [4.914, -0.45, 29.716], [7.21, -1.776, 29.716], [9.124, 1.539, 29.716], [11.42, 0.213, 29.716], [7.019, 0.544, 29.716], [9.315, -0.781, 29.716], [11.228, 2.533, 29.716], [13.525, 1.207, 29.716]]}, "structure_relaxed_by_DFT": {"cell_angstrom": [[4.592, -2.651, 0.0], [6.123, 5.303, 0.0], [0.0, 0.0, 35.217]], "elements": ["Ti", "Ti", "Ti", "Ti", "Ti", "C", "C", "C", "C", "C", "Ti", "Ti", "Ti", "Ti", "Ti", "C", "C", "C", "C", "C", "Ti", "Ti", "Ti", "Ti", "Ti", "Si", "Si", "Si", "Si", "Si", "Ti", "Ti", "Ti", "Ti", "Ti", "C", "C", "C", "C", "C", "Ti", "Ti", "Ti", "Ti", "Ti", "C", "C", "C", "C", "C", "Ti", "Ti", "Ti", "Ti", "Ti", "Si", "Si", "Si", "Si", "Si", "Al", "Al", "Al", "Al", "Co", "Co", "Co", "Co", "Al", "Al", "Al", "Al", "Co", "Co", "Co", "Co", "Al", "Al", "Al", "Al", "Co", "Co", "Co", "Co", "Al", "Al", "Al", "Al", "Co", "Co", "Co", "Co"], "positions_angstrom": [[1.541, 0.919, 21.262], [4.547, 0.872, 21.253], [7.642, 0.938, 21.238], [6.129, 3.521, 21.262], [9.149, 3.55, 21.208], [3.053, 1.786, 20.164], [6.11, 1.771, 20.168], [9.18, 1.776, 20.156], [7.65, 4.431, 20.172], [4.583, -0.872, 20.158], [4.588, 2.663, 18.871], [7.644, 2.658, 18.857], [6.118, 5.31, 18.871], [3.055, 0.014, 18.86], [6.114, 0.006, 18.867], [1.524, 0.892, 17.597], [4.586, 0.892, 17.597], [7.648, 0.891, 17.596], [6.116, 3.543, 17.598], [9.18, 3.542, 17.593], [3.058, 1.777, 16.492], [6.116, 1.773, 16.494], [9.181, 1.774, 16.492], [7.649, 4.427, 16.494], [4.587, -0.878, 16.492], [4.603, 2.655, 14.451], [7.637, 2.66, 14.452], [0.012, -0.007, 14.451], [3.058, 0.017, 14.451], [6.114, -0.002, 14.451], [3.062, 1.768, 12.421], [6.123, 1.768, 12.421], [9.185, 1.768, 12.421], [1.531, -0.884, 12.421], [4.592, -0.884, 12.421], [1.531, 0.884, 11.312], [4.592, 0.884, 11.312], [7.654, 0.884, 11.312], [6.123, 3.535, 11.312], [9.184, 3.535, 11.312], [4.592, 2.651, 10.032], [7.654, 2.651, 10.032], [0.0, -0.0, 10.032], [3.062, -0.0, 10.032], [6.123, -0.0, 10.032], [3.062, 1.767, 8.748], [6.123, 1.767, 8.748], [9.185, 1.767, 8.748], [7.654, 4.419, 8.748], [4.592, -0.884, 8.748], [1.53, 0.884, 7.644], [4.592, 0.884, 7.644], [7.654, 0.884, 7.644], [6.123, 3.535, 7.644], [9.184, 3.535, 7.644], [4.591, 2.65, 5.5], [7.652, 2.65, 5.5], [6.121, 5.301, 5.5], [3.06, -0.002, 5.5], [6.122, -0.002, 5.5], [10.499, -1.441, 23.62], [8.185, -0.163, 23.645], [10.12, 3.178, 23.662], [12.384, 1.853, 23.58], [6.064, -1.091, 23.563], [8.351, -2.463, 23.514], [10.244, 0.872, 23.581], [7.986, 2.203, 23.493], [4.914, -0.452, 25.628], [7.217, -1.784, 25.618], [9.12, 1.538, 25.634], [11.43, 0.206, 25.613], [7.027, 0.544, 25.674], [9.32, -0.793, 25.671], [11.24, 2.525, 25.66], [13.526, 1.201, 25.674], [10.469, -1.449, 27.694], [8.173, -0.124, 27.694], [10.086, 3.191, 27.694], [12.382, 1.865, 27.694], [6.068, -1.118, 27.694], [8.364, -2.444, 27.694], [10.278, 0.871, 27.694], [7.981, 2.196, 27.694], [4.92, -0.455, 29.686], [7.216, -1.781, 29.686], [9.129, 1.534, 29.686], [11.426, 0.208, 29.686], [7.025, 0.539, 29.686], [9.321, -0.786, 29.686], [11.234, 2.528, 29.686], [13.53, 1.202, 29.686]]}, "notes_on_the_results": {"known_limit": "The work to part is the strained film's, while the metal's surface energy is the unstrained one. The contact angle, the cap on the work of adhesion and any interface energy therefore mix the two, and may be biased where the strain changes the film's area by over 5%, as it does in this cell. The size of that bias wasn't calculated. "}, "run_times": ["search of a film's placings with PET-MAD (92 atoms): 62 s on 16 vCPUs (AMD EPYC).", "r²SCAN+rVV10 relaxation of a slab, 5 runs (32 to 92 atoms): 58 to 217 s each on 16 vCPUs (AMD EPYC, Intel Xeon)."]}